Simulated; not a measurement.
{"formula": "Ca3Ni8Ga", "space_group": "R3m", "property": "orbital make-up of the electronic states", "method": {"name": "r²SCAN, with Löwdin's projections of the states", "program": "our DFT code", "known_error": "In our tests on 61 crystals, our DFT code and VASP agreed within 0.05 eV on a centre and 1 point on a share nine times in ten, but another choice of orbitals often changes a share by 10 to 60% of itself, and typically moves a centre by 0.1 eV, or by 0.3 for an early metal's d and 0.7 for a metal's p."}, "notes": ["Our DFT code projects the states on free atoms' orbitals, made orthogonal by Löwdin's method, and our own script averages over energy, so counts and shares are approximate.", "A shell's centre is the mean energy of the middle 80% of its filled states, over all its element's atoms, and its marks are the means around their 10% and 90% points. Its count includes its share of the bonds, so a formally empty shell has one too.", "Energies are from the Fermi level, and states are counted down to −12 eV, or −17 for Ga 4s and Ga 4p. A shell may have gaps between its marks, so its centre is a mean and needn't be a level. Weight in a distant band can pull a mark far out, and the centre too.", "Densities of states are of both spins, and are converged to about 5%, except beside narrow peaks and in dips. Those at the Fermi level are averaged over about 0.1 eV, so beside a steep edge they take in its tail.", "The rest of the states lies in shells that aren't named, such as most elements' outer s, or in no orbital, as between the atoms. Most metals' empty p shells aren't projected on, so their neighbours' counts and shares take in part of that weight.", "The empty d shell of Ca is projected on for the shares, and not for the counts.", "The d shell of Ca is wide enough to take in part of the neighbours' states, so its weight at the Fermi level can be too high."], "caution": "The crystal's structure or ground state is in some doubt; see the notes after the results.", "values": {"filled_shells": {"Ni 3d": {"electrons_per_atom": 9.0, "centre_eV": -1.72, "lower_mark_eV": -3.1, "upper_mark_eV": -0.6}, "Ga 4s": {"electrons_per_atom": 1.5, "centre_eV": -6.5, "lower_mark_eV": -8.2, "upper_mark_eV": -1.4}, "Ga 4p": {"electrons_per_atom": 2.5, "centre_eV": -3.4, "lower_mark_eV": -5.6, "upper_mark_eV": -1.3}}, "states_at_the_fermi_level_per_eV_per_atom": 0.55, "mean_states_per_eV_per_atom_in_ranges_from_the_fermi_level": {"−1.5 to 0 eV": 1.86, "−0.3 to 0 eV": 0.7, "0 to 0.3 eV": 0.61, "0 to 1.5 eV": 0.49}, "shares_at_the_fermi_level_percent": {"Ni 3d": 78, "Ca 3d": 5, "Ga 4p": 4, "the rest": 12}, "states_at_the_fermi_level_per_eV_per_atom_of_its_element": {"Ca 3d": 0.12, "Ni 3d": 0.65, "Ga 4s": 0.024, "Ga 4p": 0.25}}, "structure": {"cell": {"a": 4.936, "c": 24.211}, "sites": [["Ca", "3a", 0, 0, 0], ["Ca", "3a", 0, 0, 0.1275], ["Ca", "3a", 0, 0, 0.5072], ["Ni", "3a", 0, 0, 0.3143], ["Ni", "3a", 0, 0, 0.8149], ["Ni", "9b", 0.1655, 0.8345, 0.9013], ["Ni", "9b", 0.1701, 0.8299, 0.3953], ["Ga", "3a", 0, 0, 0.63]], "relaxed_in": "r²SCAN", "starting_structure": "a calculated one from the Alexandria database"}, "ground_state": {"method": "r²SCAN", "program": "our DFT code", "energy_above_hull_meV_per_atom": 67, "magnetic_order": "ferromagnetic", "kind_of_order_is_decided_in_this_method": false}, "notes_on_the_results": {"notes": ["Within 1.5 eV of the Fermi level the density of states, per eV and atom and averaged over about 0.1 eV, is highest (3.04) at −0.85 eV. It stays above half of that from −2.93 to −0.63 eV, which reaches beyond those 1.5 eV. Within 1.5 eV of the Fermi level it is lowest (0.32) at +1.10 eV.", "The remaining notes are on the crystal's structure and ground state.", "The magnetic order is undecided, since the lowest states are too close to rank with confidence. DFT often gives a metal weak moments that the real one lacks, so this one's may not be real."]}, "run_times": {"this_property": ["Our DFT code, r²SCAN single point with density of states, 2 runs (12 atoms, 9×9×9 k-mesh, 16×16×16 k-mesh for the density of states, spin-polarised): 3.6 to 5.9 min each on 16 vCPUs.", "Of these, the runs added for the analysis of the shells (methods run: r²SCAN) used 57 vCPU-minutes.", "Of these, the runs added for the analysis of the Fermi level (methods run: r²SCAN) used 94 vCPU-minutes.", "A calculation may also rest on runs that weren't added for it."]}}